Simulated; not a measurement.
{"material": "amorphous SiO₂/largely crystalline HfO₂ with an oxide layer of 75% Sr and 25% Ca", "family": "dipole layers between amorphous silica and largely crystalline hafnia", "design": {"dopant": "Sr", "codopant": "Ca", "share": 25}, "added_cations_1e14_per_cm2": {"Ca": 1.81, "Sr": 5.44}, "method": "Learned potentials made this structure. NEP89 quenched the two films, and PET-MAD relaxed them, and then, with every mass set to 25 u, melted the middle of the stack at 5000 K, held it at 3200 K for 4.5 ps, cooled it to 1400 K in 9 ps and then to 100 K, and relaxed it. r²SCAN at 500 eV (PAW, Γ point, dipole correction) then relaxed it for up to 12 steps, towards 0.12 eV/Å. Atoms tagged 0 stayed where the potentials put them, and those tagged 2 moved as one body. The undoped stacks' and crystalline oxides' values were calculated beforehand in the DFT code, with the same PAW files. A threshold shift is the vacuum step of a blank, which is the same stack with a layer of HfO₂, less this stack's.", "check_against_measurements": "This method missed its check: for six elements, differences between mean shifts were 0.32 V off, where 0.25 was allowed and predicting no change gives 0.44. That supports a large change's direction, and not its size. The other quantities are unchecked. No measured shift was compared for Ca. Measured with Sr alone, in other stacks: the most negative of five caps of unknown dose (Kirsch et al., Applied Physics Letters, 2008), whose shifts were 0.25 to 0.6 V in size (Sivasubramani et al., VLSI Symposium 2007).", "limits": "There is no silicon channel, gate metal or fixed charge, and the layer was put at the interface by hand. The potentials have no explicit long-range electrostatics. PET-MAD's energies favour large dipoles more than r²SCAN's do, so it probably exaggerates differences between layers. The slab's free faces can set its gap. The melt's height is fixed by an assumed volume for each oxide, which the added thickness mostly repeats.", "note": "This is one small glass. Its step scatters from glass to glass by 0.6 to 1.2 V, depending on the layer, so only the mean of many is a prediction. A state's shares are as the DFT code divides it among the atoms, and another division would give other shares.", "zero_of_the_shifts": "The blank only adds HfO₂ to HfO₂, which should shift nothing, yet its vacuum step lies 0.26 ± 0.05 V from that of the stack with no layer, for an unknown cause. So the zero of these shifts is unsure by about that much, and those from the blank were mostly more negative than the measured ones.", "threshold_shift_of_all_cells_V": {"mean": -1.085, "standard_error": 0.088, "cells": 127, "mean_from_the_stack_with_no_layer": -0.816}, "r2SCAN": {"vacuum_step_hafnia_less_silica_eV": -0.64, "slab_gap_eV": 4.068, "highest_filled_state_shares": {"O": 0.94, "Si": 0.0, "Hf": 0.03, "Sr": 0.01, "Ca": 0.01}, "lowest_empty_state_shares": {"O": 0.42, "Si": 0.01, "Hf": 0.55, "Sr": 0.02, "Ca": 0.01}, "threshold_shift_V": -0.749, "largest_force_left_eV_per_angstrom": 0.103, "dopants": {"Ca": {"effective_coordination_number": 4.93, "oxygen_bond_angstrom": 2.342, "share_of_its_oxygens_on_Si": 0.11, "share_of_its_oxygens_on_Hf": 0.89}, "Sr": {"effective_coordination_number": 5.18, "oxygen_bond_angstrom": 2.519, "share_of_its_oxygens_on_Si": 0.43, "share_of_its_oxygens_on_Hf": 0.64}}, "Si_O_Si_bridges": 46, "oxygens_on_one_Si": 5, "O_O_bonds": 0}, "structure_from_the_learned_potentials": {"cell_angstrom": [10.5, 10.5, 29.0], "elements": "O O O Si O O Si Si O O O O O O Si O O Si Si O O O Si O O Si Si Si Si O O O Si Si O O O O O O O O O Si O Si O O O O O O Si Si Si O Si O Si O Si O O Si O Si Si O O O O O O O Hf O O O Hf O O O Hf O O O O Hf Hf Hf O Hf Hf Hf O Hf Hf O Hf O Hf Hf O O O Hf Hf O O O O O Hf O O O Hf O O O Hf Hf O Hf O Hf Hf O O O O O O O O O Hf O O O O O O O Sr Sr O Sr O O O Sr Sr Sr O O O O Ca Ca", "tags": "0010101110110011100001100000111101010111100011001100110001111111000011002121222112111212221121211121112122122111121222122221211111122211222212121111111111111111", "positions_angstrom": [[1.993, 1.491, 8.88], [4.124, 2.274, 7.483], [2.134, 8.554, 12.353], [9.264, 4.665, 5.959], [8.773, 9.4, 10.375], [5.684, 2.677, 5.452], [4.516, 10.2, 9.523], [1.622, 2.011, 11.914], [7.895, 1.286, 10.042], [8.797, 4.752, 7.514], [7.196, 8.156, 12.05], [0.683, 5.637, 9.589], [2.145, 7.383, 7.944], [10.11, 0.345, 8.636], [6.142, 5.064, 10.733], [9.56, 8.927, 12.984], [3.595, 3.412, 9.729], [0.971, 0.713, 7.873], [4.201, 2.12, 5.878], [4.209, 0.537, 5.516], [8.827, 8.846, 5.969], [4.972, 4.196, 11.434], [8.622, 0.04, 9.231], [0.707, 1.694, 6.59], [6.186, 9.282, 5.948], [2.077, 8.446, 6.711], [9.853, 7.606, 6.279], [4.667, 9.713, 6.336], [4.468, 2.578, 10.921], [4.679, 7.786, 12.436], [7.266, 5.093, 11.907], [6.639, 4.424, 9.333], [0.854, 7.152, 8.908], [8.589, 4.384, 12.565], [7.365, 2.613, 7.583], [1.099, 2.29, 13.41], [4.688, 10.034, 7.925], [3.109, 9.611, 10.076], [3.768, 9.391, 14.34], [0.898, 8.3, 10.118], [3.26, 2.154, 11.964], [10.065, 7.369, 7.905], [2.804, 2.816, 5.305], [7.881, 3.848, 8.5], [4.707, 1.229, 9.931], [7.447, 1.615, 11.581], [1.689, 9.894, 7.315], [1.978, 3.761, 7.582], [9.875, 4.985, 11.708], [5.752, 6.599, 10.433], [3.549, 8.567, 6.035], [7.71, 10.076, 7.972], [1.798, 9.407, 10.985], [10.466, 4.322, 10.323], [2.926, 2.761, 8.45], [8.186, 3.61, 5.286], [1.425, 3.113, 6.196], [5.61, 9.256, 10.3], [8.399, 9.25, 11.96], [7.763, 0.234, 12.419], [5.788, 7.986, 11.27], [8.435, 2.744, 12.284], [5.91, 2.012, 11.858], [3.386, 8.192, 13.389], [9.304, 6.249, 5.542], [7.235, 2.443, 5.96], [7.643, 9.903, 6.361], [7.726, 0.898, 5.67], [9.151, 3.662, 9.595], [0.947, 3.111, 10.836], [0.268, 4.088, 5.626], [0.856, 7.983, 5.727], [8.22, 4.856, 23.662], [4.243, 8.403, 20.062], [1.676, 3.103, 23.286], [3.359, 1.683, 15.33], [8.218, 1.357, 23.657], [0.204, 10.104, 21.9], [9.59, 8.354, 22.187], [6.324, 5.554, 15.77], [8.85, 6.902, 18.013], [0.202, 3.106, 21.898], [1.952, 2.96, 15.568], [9.434, 8.281, 20.065], [6.078, 3.126, 17.419], [2.927, 10.111, 21.702], [0.736, 6.303, 17.519], [1.676, 10.104, 23.288], [1.676, 6.603, 23.281], [6.927, 6.604, 23.289], [3.644, 6.425, 17.607], [0.106, 1.586, 18.098], [4.342, 8.356, 22.184], [0.117, 6.49, 19.369], [2.97, 8.356, 23.654], [2.294, 10.108, 19.595], [3.258, 6.695, 19.552], [1.65, 7.94, 19.6], [6.923, 3.103, 23.286], [9.523, 1.249, 20.036], [2.506, 3.372, 19.598], [5.285, 10.162, 18.906], [0.528, 1.355, 23.714], [1.023, 4.861, 15.204], [2.971, 4.853, 23.652], [9.59, 1.354, 22.186], [8.427, 10.161, 19.557], [5.779, 8.358, 23.714], [5.452, 3.103, 21.896], [3.597, 4.525, 15.82], [1.755, 3.118, 17.698], [5.817, 0.112, 17.027], [7.31, 1.484, 17.052], [2.929, 6.606, 21.698], [7.536, 1.501, 15.148], [5.455, 6.606, 21.9], [4.338, 1.353, 22.186], [0.529, 4.857, 23.712], [8.944, 2.756, 17.688], [8.178, 10.104, 21.703], [6.926, 10.104, 23.286], [9.588, 4.855, 22.187], [8.221, 8.354, 23.66], [2.147, 6.26, 16.067], [0.53, 8.352, 23.712], [7.63, 6.901, 19.552], [5.218, 4.914, 17.144], [1.224, 8.046, 15.554], [8.853, 0.036, 17.602], [0.599, 1.455, 16.067], [4.091, 4.709, 19.96], [8.177, 6.604, 21.704], [0.205, 6.604, 21.892], [5.778, 4.854, 23.711], [4.155, 1.045, 20.004], [6.356, 5.653, 18.776], [4.341, 4.854, 22.182], [5.776, 1.354, 23.712], [2.924, 3.1, 21.699], [2.969, 1.356, 23.662], [1.556, 1.568, 19.713], [8.174, 3.108, 21.702], [1.579, 5.118, 19.804], [5.457, 10.105, 21.893], [0.317, 6.825, 13.36], [9.63, 0.995, 14.111], [3.451, 9.893, 18.045], [4.989, 5.294, 13.819], [6.88, 0.94, 19.289], [3.02, 6.766, 14.082], [8.822, 4.869, 14.031], [7.212, 3.397, 19.612], [5.312, 0.742, 14.404], [8.888, 4.894, 16.393], [1.241, 0.407, 11.439], [0.837, 10.154, 18.169], [9.202, 5.19, 20.038], [6.831, 8.754, 19.339], [10.184, 8.56, 17.075], [2.446, 10.175, 16.063]]}, "structure_after_r2SCAN": {"cell_angstrom": [10.5, 10.5, 29.0], "elements": "O O O Si O O Si Si O O O O O O Si O O Si Si O O O Si O O Si Si Si Si O O O Si Si O O O O O O O O O Si O Si O O O O O O Si Si Si O Si O Si O Si O O Si O Si Si O O O O O O O Hf O O O Hf O O O Hf O O O O Hf Hf Hf O Hf Hf Hf O Hf Hf O Hf O Hf Hf O O O Hf Hf O O O O O Hf O O O Hf O O O Hf Hf O Hf O Hf Hf O O O O O O O O O Hf O O O O O O O Sr Sr O Sr O O O Sr Sr Sr O O O O Ca Ca", "tags": "0010101110110011100001100000111101010111100011001100110001111111000011002121222112111212221121211121112122122111121222122221211111122211222212121111111111111111", "positions_angstrom": [[1.993, 1.491, 8.88], [4.124, 2.274, 7.483], [2.061, 8.525, 12.284], [9.264, 4.665, 5.959], [8.743, 9.404, 10.358], [5.684, 2.677, 5.452], [4.488, 10.213, 9.515], [1.578, 2.007, 11.848], [7.886, 1.309, 10.0], [8.797, 4.752, 7.514], [7.143, 8.134, 12.011], [0.68, 5.639, 9.572], [2.145, 7.383, 7.944], [10.11, 0.345, 8.636], [6.102, 5.092, 10.652], [9.473, 8.982, 12.968], [3.582, 3.45, 9.707], [0.971, 0.713, 7.873], [4.201, 2.12, 5.878], [4.209, 0.537, 5.516], [8.827, 8.846, 5.969], [4.939, 4.238, 11.386], [8.617, 0.048, 9.224], [0.707, 1.694, 6.59], [6.186, 9.282, 5.948], [2.077, 8.446, 6.711], [9.853, 7.606, 6.279], [4.667, 9.713, 6.336], [4.435, 2.606, 10.894], [4.6, 7.739, 12.338], [7.262, 5.113, 11.773], [6.6, 4.423, 9.265], [0.854, 7.152, 8.908], [8.539, 4.391, 12.485], [7.365, 2.613, 7.583], [0.989, 2.29, 13.313], [4.688, 10.034, 7.925], [3.085, 9.604, 10.049], [3.684, 9.354, 14.238], [0.856, 8.321, 10.072], [3.217, 2.173, 11.928], [10.065, 7.369, 7.905], [2.804, 2.816, 5.305], [7.881, 3.848, 8.5], [4.649, 1.245, 9.906], [7.397, 1.627, 11.528], [1.689, 9.894, 7.315], [1.978, 3.761, 7.582], [9.866, 4.963, 11.677], [5.722, 6.625, 10.327], [3.549, 8.567, 6.035], [7.71, 10.076, 7.972], [1.762, 9.408, 10.94], [10.46, 4.322, 10.292], [2.926, 2.761, 8.45], [8.186, 3.61, 5.286], [1.425, 3.113, 6.196], [5.59, 9.292, 10.296], [8.316, 9.258, 11.928], [7.645, 0.23, 12.344], [5.741, 7.981, 11.217], [8.388, 2.75, 12.224], [5.869, 2.062, 11.787], [3.313, 8.147, 13.301], [9.304, 6.249, 5.542], [7.235, 2.443, 5.96], [7.643, 9.903, 6.361], [7.726, 0.898, 5.67], [9.134, 3.661, 9.584], [0.942, 3.104, 10.756], [0.268, 4.088, 5.626], [0.856, 7.983, 5.727], [7.954, 4.782, 23.463], [3.994, 8.333, 19.862], [1.41, 3.029, 23.087], [3.183, 1.652, 15.178], [7.952, 1.283, 23.459], [-0.062, 10.03, 21.702], [9.324, 8.28, 21.989], [6.158, 5.458, 15.681], [8.626, 6.867, 17.82], [-0.064, 3.032, 21.7], [1.782, 2.933, 15.411], [9.18, 8.218, 19.876], [5.854, 3.031, 17.244], [2.661, 10.037, 21.504], [0.538, 6.282, 17.328], [1.41, 10.03, 23.09], [1.41, 6.529, 23.083], [6.661, 6.53, 23.091], [3.461, 6.371, 17.447], [-0.104, 1.505, 17.92], [4.076, 8.282, 21.986], [-0.117, 6.456, 19.173], [2.704, 8.282, 23.456], [2.081, 10.033, 19.398], [3.005, 6.633, 19.372], [1.41, 7.888, 19.428], [6.657, 3.029, 23.088], [9.273, 1.178, 19.834], [2.25, 3.322, 19.413], [5.061, 10.079, 18.667], [0.262, 1.281, 23.516], [0.89, 4.842, 15.004], [2.705, 4.779, 23.454], [9.324, 1.28, 21.988], [8.183, 10.089, 19.352], [5.513, 8.284, 23.516], [5.186, 3.029, 21.698], [3.42, 4.458, 15.681], [1.51, 3.095, 17.518], [5.621, 0.038, 16.785], [7.103, 1.413, 16.852], [2.663, 6.532, 21.5], [7.358, 1.527, 14.952], [5.189, 6.532, 21.701], [4.072, 1.279, 21.988], [0.263, 4.783, 23.513], [8.732, 2.68, 17.501], [7.912, 10.03, 21.505], [6.66, 10.03, 23.088], [9.322, 4.781, 21.988], [7.955, 8.28, 23.461], [1.994, 6.216, 15.924], [0.264, 8.278, 23.514], [7.406, 6.835, 19.364], [5.016, 4.824, 17.03], [1.069, 7.991, 15.372], [8.639, -0.032, 17.393], [0.439, 1.386, 15.901], [3.835, 4.639, 19.752], [7.911, 6.53, 21.505], [-0.061, 6.53, 21.694], [5.512, 4.78, 23.513], [3.906, 0.928, 19.791], [6.159, 5.548, 18.633], [4.075, 4.78, 21.984], [5.51, 1.28, 23.514], [2.658, 3.026, 21.501], [2.703, 1.282, 23.464], [1.322, 1.504, 19.511], [7.908, 3.034, 21.504], [1.321, 5.066, 19.61], [5.191, 10.031, 21.695], [0.18, 6.839, 13.292], [9.502, 0.966, 14.016], [3.226, 9.8, 17.831], [4.871, 5.227, 13.736], [6.645, 0.864, 19.067], [2.949, 6.723, 13.987], [8.699, 4.912, 13.946], [7.088, 3.307, 19.387], [5.138, 0.748, 14.246], [8.689, 4.858, 16.293], [1.214, 0.408, 11.382], [0.61, 10.074, 17.985], [8.955, 5.145, 19.826], [6.594, 8.677, 19.112], [9.958, 8.507, 16.844], [2.257, 10.141, 15.87]]}, "run_times": ["melt and quench of 2 cells with the learned potential PET-MAD, 64 runs (160 atoms): 2,532 to 5,174 s each on 4 vCPUs (AMD EPYC, Intel Xeon).", "r²SCAN relaxation, 127 runs (160 atoms): 103 to 1,049 s each on 16 vCPUs (AMD EPYC, Intel Xeon).", "HSE06 single point, 4 runs (160 atoms): 415 to 643 s each on 16 vCPUs (AMD EPYC)."]}